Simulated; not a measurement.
{"formula": "Sr3Al2O6", "space_group": "I4/mmm", "property": "large polarons", "method": {"name": "r²SCAN, by Fröhlich's model and Feynman's solution of it, from the band masses, the Born charges and the vibrations at Γ", "program": "dft", "known_error": "In our tests on six simple semiconductors and halides, the electrons' coupling lay within 20% of the value that follows from measurements in five (listed by Devreese, arXiv:cond-mat/0004497) and was half of it in CuCl (whose measured phonon we took from memory), and holes, edges of d or f bands and compounds of Pb, Bi or Po weren't tested."}, "notes": ["Masses are in electron masses, at the polar phonons' energy from each band edge, and α is the Fröhlich coupling. The model leaves out short-range forces, which can trap a carrier whatever its α.", "Here k is in the reciprocal vectors of the cell that is given.", "The remaining notes are on the crystal's structure and ground state.", "The gap in r²SCAN is typically 20 to 30% too narrow, by our tests."], "structure": {"cell": {"a": 3.75, "c": 20.174}, "sites": [["Sr", "2a", 0, 0, 0], ["Sr", "4e", 0, 0, 0.1826], ["Al", "4e", 0, 0, 0.396], ["O", "4e", 0, 0, 0.307], ["O", "8g", 0, 0.5, 0.0858]], "relaxed_in": "r²SCAN", "starting_structure": "a calculated one from the Alexandria database"}, "values": {"electron_frohlich_coupling": 2.47, "electron_polaron_binding_meV": 172, "electron_polaron_mass_m_e": 1.1, "hole_frohlich_coupling": null, "hole_polaron_binding_meV": null, "hole_polaron_mass_m_e": null, "mean_longitudinal_polar_phonon_meV": 68}, "ground_state": {"method": "r²SCAN", "program": "dft", "energy_above_hull_meV_per_atom": 43, "magnetic_order": "none"}, "notes_on_the_results": {"notes": ["ε∞ is 3.41 and ε₀ is 12.3, and 1/ε∞ − 1/ε₀, as a mean over directions, is 0.212. The longitudinal polar modes that screen most lie between 35 and 93 meV.", "Electrons, at Γ: the conductivity mass is 0.67, and α uses ⟨√m⟩² = 0.66. Summed over the polar modes, α is 2.47, and with a mean phonon of 67 meV the length √(ħ/2mω) is 9.3 Å. The polaron is bound by 172 meV, and its mass is 1.1. Another valley at the zone-boundary point k = (0.5, 0.5, 0), 0.14 eV further from the gap, is left out.", "Holes, at the zone-boundary point k = (0.5, 0.5, 0.5): by our interpolation, one of their bands is flat, or curves the other way, in some direction, so no mass is given, and the model isn't applied.", "Each band within 0.12 eV of an edge is calculated out to 0.4 Å⁻¹ from it, and interpolated smoothly between the calculated directions. The conductivity mass is from the carriers' mean squared speed in those bands, by Boltzmann's weights. Their kT is set to two fifths of the phonons' energy, so that a parabolic band's current would be carried at that energy.", "For the coupling and the range of masses, a band is taken as a parabola in each direction, which understates α and the polaron's mass where it flattens further out. Where it doesn't reach the phonons' energy, the parabola is fitted where it comes nearest to that, and is rough. In the coupling, a split-off band counts by its Boltzmann factor at 300 K, or is left out if it's over 0.04 eV away and flat in some direction. A polaron's mass is the conductivity mass times the factor that Feynman's whole solution gives for the ellipsoid that best fits its band."]}, "run_times": {"this_property": ["r²SCAN DFPT Γ-point phonons, permittivity and Born charges with their ground state (11 atoms, 100 k-points, further k-points of its own for the field's response): 17 s on 16 vCPUs (AMD EPYC).", "r²SCAN single point with band energies, 5 runs (11 atoms, 72 k-points): from 6 s (bands at 13 k-points) to 14 s (bands at 169 k-points) on 4 vCPUs, summing to 45 s.", "Together these used 7.5 vCPU-minutes."]}}